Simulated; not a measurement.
{"series": "Ag adatoms on Cu(100), under strain", "what_changes": "the biaxial strain", "about": "These values are gathered from the members' own records, and the series may have further members that aren't given here. A pair of members is compared in the methods that have both. The methods disagree on it if two put it in opposite orders, each by more than any stated margin, and it's otherwise too close to tell if one is within that margin. Signs are counted likewise. A percentage is null where the mean size is within the margin. Agreement between methods doesn't show that they're right.", "quantities": [{"quantity": "barrier for hopping, in the easiest direction, in eV", "methods_and_checks": [{"for": ["3% of biaxial compression", "1.5% of biaxial compression", "1.5% of biaxial tension", "3% of biaxial tension"], "about": "Plane-wave PAW in the DFT code. Sites and paths were searched on a learned potential that was corrected to each member's first method, and were converged in every semilocal one, while any hybrid's values are single points. A barrier for hopping is the highest saddle on the lowest route that was found from the adatom's lowest site to a copy of it, less that site's energy. On flat faces, mostly of metals, r²SCAN+rVV10's barriers have a median error of 26% against 87 measurements, which misses our mark of 20%. No strained, capped, alloyed or partly covered metal was among them."}, {"for": ["no strain"], "about": "Plane-wave PAW in the DFT code. Sites and paths were searched on a learned potential that was corrected to each member's first method, and were converged in every semilocal one, while any hybrid's values are single points. A barrier for hopping is the highest saddle on the lowest route that was found from the adatom's lowest site to a copy of it, less that site's energy. On flat faces, mostly of metals, r²SCAN+rVV10's barriers have a median error of 26% against 87 measurements, which misses our mark of 20%."}], "members": [{"member": "3% of biaxial compression", "r²SCAN+rVV10": 0.378, "PBEsol": 0.396, "RPBE": 0.294}, {"member": "1.5% of biaxial compression", "r²SCAN+rVV10": 0.406, "PBEsol": 0.425, "RPBE": 0.317}, {"member": "no strain", "r²SCAN+rVV10": 0.438, "PBEsol": 0.457, "RPBE": 0.342}, {"member": "1.5% of biaxial tension", "r²SCAN+rVV10": 0.464, "PBEsol": 0.484, "RPBE": 0.361}, {"member": "3% of biaxial tension", "r²SCAN+rVV10": 0.485, "PBEsol": 0.506, "RPBE": 0.373}], "agreement": {"margin": 0.02, "all methods": {"on_each_member's_sign": {"agree": 5, "disagree": 0}, "on_each_pair's_order": {"agree": 8, "disagree": 0, "too_close_to_tell": 2}}, "PBEsol against r²SCAN+rVV10": {"on_each_member's_sign": {"agree": 5, "disagree": 0}, "on_each_pair's_order": {"agree": 10, "disagree": 0}, "mean_difference": 0.0194, "mean_absolute_difference_as_percent_of_the_mean_size": 4.5, "mean_absolute_difference_in_changes_between_members_as_percent_of_their_mean_size": 2.6}, "RPBE against r²SCAN+rVV10": {"on_each_member's_sign": {"agree": 5, "disagree": 0}, "on_each_pair's_order": {"agree": 8, "disagree": 0, "too_close_to_tell": 2}, "mean_difference": -0.0968, "mean_absolute_difference_as_percent_of_the_mean_size": 22.3, "mean_absolute_difference_in_changes_between_members_as_percent_of_their_mean_size": 25.7}}}, {"quantity": "adsorption energy, in eV", "methods_and_checks": ["Plane-wave PAW in the DFT code. Sites and paths were searched on a learned potential that was corrected to each member's first method, and were converged in every semilocal one, while any hybrid's values are single points. An adsorption energy is from the clean slab and the free atom, and is negative where the atom binds. Against 26 measured adsorption energies of metal atoms, nearly all on metals, r²SCAN+rVV10's median error is 26% (0.53 eV; always guessing the measured median gives 15%), and it binds too strongly in 21. That misses our mark of 10%."], "members": [{"member": "3% of biaxial compression", "r²SCAN+rVV10": -2.842, "PBEsol": -2.762, "RPBE": -1.918}, {"member": "1.5% of biaxial compression", "r²SCAN+rVV10": -2.841, "PBEsol": -2.765, "RPBE": -1.889}, {"member": "no strain", "r²SCAN+rVV10": -2.836, "PBEsol": -2.765, "RPBE": -1.891}, {"member": "1.5% of biaxial tension", "r²SCAN+rVV10": -2.867, "PBEsol": -2.795, "RPBE": -1.919}, {"member": "3% of biaxial tension", "r²SCAN+rVV10": -2.878, "PBEsol": -2.809, "RPBE": -1.937}], "agreement": {"margin": 0.02, "all methods": {"on_each_member's_sign": {"agree": 5, "disagree": 0}, "on_each_pair's_order": {"agree": 4, "disagree": 0, "too_close_to_tell": 6}}, "PBEsol against r²SCAN+rVV10": {"on_each_member's_sign": {"agree": 5, "disagree": 0}, "on_each_pair's_order": {"agree": 6, "disagree": 0, "too_close_to_tell": 4}, "mean_difference": 0.0736, "mean_absolute_difference_as_percent_of_the_mean_size": 2.6, "mean_absolute_difference_in_changes_between_members_as_percent_of_their_mean_size": 24.5}, "RPBE against r²SCAN+rVV10": {"on_each_member's_sign": {"agree": 5, "disagree": 0}, "on_each_pair's_order": {"agree": 4, "disagree": 0, "too_close_to_tell": 6}, "mean_difference": 0.942, "mean_absolute_difference_as_percent_of_the_mean_size": 33.0, "mean_absolute_difference_in_changes_between_members_as_percent_of_their_mean_size": 57.3}}}, {"quantity": "barrier for exchange with a surface atom, in eV", "methods_and_checks": ["Plane-wave PAW in the DFT code. Sites and paths were searched on a learned potential that was corrected to each member's first method, and were converged in every semilocal one, while any hybrid's values are single points. In an exchange the adatom takes a surface atom's place, and that atom becomes the adatom. On flat faces, mostly of metals, r²SCAN+rVV10's barriers have a median error of 26% against 87 measurements, which misses our mark of 20%. No strained, capped, alloyed or partly covered metal was among them."], "members": [{"member": "1.5% of biaxial tension", "r²SCAN+rVV10": 0.945, "PBEsol": 0.946, "RPBE": 0.816}, {"member": "3% of biaxial tension", "r²SCAN+rVV10": 0.821, "PBEsol": 0.814, "RPBE": 0.719}], "agreement": {"margin": 0.02, "all methods": {"on_each_member's_sign": {"agree": 2, "disagree": 0}, "on_each_pair's_order": {"agree": 1, "disagree": 0}}, "PBEsol against r²SCAN+rVV10": {"on_each_member's_sign": {"agree": 2, "disagree": 0}, "on_each_pair's_order": {"agree": 1, "disagree": 0}, "mean_difference": -0.003, "mean_absolute_difference_as_percent_of_the_mean_size": 0.5, "mean_absolute_difference_in_changes_between_members_as_percent_of_their_mean_size": 6.5}, "RPBE against r²SCAN+rVV10": {"on_each_member's_sign": {"agree": 2, "disagree": 0}, "on_each_pair's_order": {"agree": 1, "disagree": 0}, "mean_difference": -0.115, "mean_absolute_difference_as_percent_of_the_mean_size": 13.1, "mean_absolute_difference_in_changes_between_members_as_percent_of_their_mean_size": 21.8}}}]}